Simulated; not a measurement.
{"formula": "BaRu3O12", "space_group": "R3c", "property": "relaxed structure and formation energy", "method": {"name": "r²SCAN", "program": "dft", "known_error": "On oxides and halides in our tests, it missed measured formation enthalpies by 0.07 eV per atom and volumes by 1% on average. Its competing phases and elements may have used one too. Put on one zero, their energies agreed within 0.13 meV per atom in nine of ten, but about one magnetic run in fifty ended in another state."}, "notes": ["The hull is built from a list of measured and predicted phases of these elements, in the same method. Most of those were relaxed by a learned potential and then loosely by DFT, which in a few left the potential's cell as it was.", "In our tests the cohesive energies of 22 transition metals missed by 0.4 eV per atom on average, and a compound carries its elements' errors in proportion.", "The states at the Fermi level are averaged over about 0.1 eV.", "A label such as O1 counts that element's sites, in the structure's order.", "The formation energy is relative to bcc Ba, hcp Ru and O₂ molecules.", "Our list of phases has no other structure of this formula, so none was compared.", "Without a U, r²SCAN can turn an insulating oxide or halide with moments into a metal.", "r²SCAN can give a metal moments that are too large, or that the real one lacks, and can choose the wrong order."], "caution": "Some of these results are doubtful; see the notes after them.", "structure": {"cell": {"a": 8.869, "c": 31.232}, "sites": [["Ba", "6a", 0, 0, 0], ["Ru", "18b", 0.01, 0.318, 0.1051], ["O", "18b", 0.0273, 0.4727, 0.8175], ["O", "18b", 0.0686, 0.2346, 0.0629], ["O", "18b", 0.0915, 0.5375, 0.0978], ["O", "18b", 0.093, 0.5397, 0.4468]], "relaxed_in": "r²SCAN", "before_relaxation": {"source": "a calculated one from the Alexandria database", "space_group": "R3c", "cell": {"a": 9.291, "c": 30.475}, "sites": [["Ba", "6a", 0, 0, 0], ["Ru", "18b", 0.0094, 0.3215, 0.1066], ["O", "18b", 0.0179, 0.4644, 0.8205], ["O", "18b", 0.0563, 0.2306, 0.0629], ["O", "18b", 0.09, 0.5337, 0.0971], ["O", "18b", 0.0925, 0.5342, 0.4494]]}}, "values": {"formation_energy_eV_per_atom": -1.047, "energy_above_hull_meV_per_atom": 123, "cohesive_energy_eV_per_atom": 4.49, "band_gap_eV": 0.0, "states_at_fermi_level_per_eV_per_atom": 0.75, "unenhanced_sommerfeld_coefficient_mJ_per_K2_per_mol_of_atoms": 1.78, "density_g_per_cm3": 2.96, "volume_Å3_per_atom": 22.16, "magnetic_order": "ferromagnetic", "kind_of_order_is_decided_in_this_method": false, "net_moment_μB_per_formula_unit": 2.0, "dimensions_of_bonding": 3, "is_polar": true, "nearest_neighbours_Å": {"Ru–O": 1.68, "Ba–O": 2.7}, "neighbours": {"Ba": "9 O (3 at 2.70 and 6 at 2.84 Å)", "Ru": "4 O (1 at 1.68 and 3 at 1.72 Å) [RuO₄ tetrahedron, angles 104 to 114°]", "O1": "1 Ru at 1.72 Å and 1 Ba at 2.84 Å", "O2": "1 Ru at 1.72 Å and 1 Ba at 2.70 Å", "O3": "1 Ru at 1.72 Å and 1 Ba at 2.84 Å", "O4": "1 Ru at 1.68 Å"}, "shortest_distances_of_other_pairs_Å": {"Ba–Ru": 3.55}, "lowest_mixture_of_other_formulas": [{"formula": "Ba2Ru7O18", "space_group": "P-1", "share_of_atoms": 0.562, "formation_energy_eV_per_atom": -1.512, "structure_is_from": "the Materials Project"}, {"formula": "O2", "space_group": "C2/m", "share_of_atoms": 0.25, "formation_energy_eV_per_atom": -0.028, "structure_is_from": "the Materials Project"}, {"formula": "BaRu2O6", "space_group": "P-31m", "share_of_atoms": 0.188, "formation_energy_eV_per_atom": -1.666, "structure_is_by_analogy": true}], "energy_above_that_mixture_meV_per_atom": 123}, "notes_on_the_results": {"notes": ["DFT reaches this structure both by itself and after a learned potential has taken the relaxation's first steps. No distortion of lower symmetry was looked for, except any that an order of spins or orbitals brings, so the crystal may be unstable against one.", "Through its 9 O, Ba shares edges with 3 Ru, and corners with 3 Ru. Through its 4 O, Ru shares an edge with 1 Ba, and a corner with 1 Ba.", "The magnetic order is undecided, since the lowest states are too close to rank with confidence.", "Its Fermi level lies about 0.1 eV above a gap of about 2.6 eV, with 4 electrons between them for every 32 atoms."]}, "run_times": {"relaxation_and_ground_state": ["The learned potential PET-MAD, first guess at the structure, which DFT may not use (32 atoms): 11 s on 4 vCPUs (Intel Xeon).", "r²SCAN single point, 2 runs (32 atoms, 16 k-points, spin-polarised): 36 to 44 s each on 4 vCPUs (AMD EPYC).", "r²SCAN single point, 16 runs: from 12 s (32 atoms, 50 k-points, light settings) to 2.0 min (64 atoms, 98 k-points, spin-polarised) on 16 vCPUs, summing to 15 min.", "r²SCAN relaxation, 2 runs (32 atoms, spin-polarised): 39 s (25 k-points, 7 steps) and 2.3 min (108 k-points, 9 steps) on 16 vCPUs (AMD EPYC).", "r²SCAN single point with band energies, 2 runs (32 atoms, 196 k-points, spin-polarised): 77 s (bands at 3 k-points) and 3.4 min (bands at 50 k-points) on 16 vCPUs.", "Together these used 6.1 vCPU-hours."]}}